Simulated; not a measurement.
{"film": "Co", "face": "Co(0001)", "precursor": "Co(acac)2", "co_reactants": ["AlH3(N(CH3)3)"], "abbreviations": {"Hacac": "acetylacetone (enol), C5H8O2", "acac": "acetylacetonate, C5H7O2"}, "about": "A calculated cycle of thermal atomic layer deposition (ALD), in growth on one face of the film itself, so it says nothing of nucleation on another material. Its values are calculated, and use a measurement only where they say so. The precursor and the process may never have been tried, and volatility wasn't calculated. * marks an adsorbed species, (g) a gas and (s) a solid. Formulas show which atoms are joined, and no multiple bonds.", "caveat": "In rev-vdW-DF2's tests of this slab with Cl, CO and an adatom, a finer k-mesh than the energies' moved an energy of adsorption by up to 0.02 eV (1.2%), a wider cell (where the site was the same) by 0.01 eV (0.7%), and more held layers by 0.02 eV (0.9%), where the percentages are of those energies' mean size. r²SCAN+rVV10 makes the clean slab a stronger magnet than rev-vdW-DF2 does (1.80 μB an atom against 1.67), and can stand apart on it: counted from CH₄ and H₂, it puts a C atom 0.67 eV higher, against at most 0.13 on the pure metals without spin.", "series": ["Thermal ALD on Co(0001) with AlH3(N(CH3)3), in which the metal's precursor changes", "Thermal ALD on Co(0001) from Co(acac)2, in which the co-reactant changes", "Thermal ALD from Co(acac)2 and AlH3(N(CH3)3), in which the film or its face changes"], "conditions": "Co(acac)2 at 10 Pa for 2 s, then AlH3(N(CH3)3) at 100 Pa for 10 s, each followed by 5 s in vacuum.", "method": {"slab": "The slab was cut from the crystal at rev-vdW-DF2's lattice (a = 2.478, c = 4.003 Å), and is 6.0 Å thick, with its lowest 50% of atoms held. It's a magnet in rev-vdW-DF2, with up to 1.7 μB on an atom, and the learned potentials that proposed its structures take no spin.", "dft": "Plane-wave PAW DFT in our DFT code. Each adsorbed fragment and each step was calculated alone on a slab about 11 to 14 Å wide. Learned potentials proposed poses and paths, and rev-vdW-DF2 gave the structures and the adsorbates' harmonic vibrations. r²SCAN+rVV10, optB88-vdW and RPBE are single points on those. optB88-vdW is close kin to rev-vdW-DF2, so their agreement shows little. RPBE has no dispersion, and can leave a molecule unbound on those structures, which acts as a false barrier to its landing, so its kinetics means little for bulky precursors.", "network": "The steps were listed by rule: the loss of each ligand, the scissions of small fragments, chosen transfers of H and of ligands, and the ways to volatile products. A step outside that list may be faster. A metal complex or silane that any of our cycles doses is taken only in the pose in which it lands, even where a step makes it on the face. Some have a form that is lower by 0.2 to about 2 eV, so such a step can be far too slow. A larger ligand breaks down only by the one or two routes that a rough search with the learned potential PET-MAD found easiest, and takes H in one order. That choice matters: for one Ru precursor, adding other cycles' carbon fragments cut the growth 7 to 600 times, and the precursor's own deposition thousands of times. The co-reactant by itself runs on all this cycle's steps, which depend on the precursor's ligands, so its own deposit, and whether growth counts as self-limited, can differ greatly between cycles on one face.", "rates": "Harmonic transition-state theory, on the adsorbates' own modes less a saddle's lowest, with those under 50 cm⁻¹ raised to that, and ideal gases with their full entropy. There's no tunnelling, and equivalent paths count once. Diffusion and a molecule's landing in its adsorbed state are assumed to have no barrier. An atom joins or leaves a solid, with no barrier, as a bare adatom. On a flat face a lone one usually lies well above the solid, so the last ligand may leave more easily at a real step or island. A metal atom can also do so with one of the face's O, as at a kink, and in a further run with one halogen. Either can give etching, which may or may not be real. Where DFT's layers of a compound film's own elements, or of Al or Zn, gather into islands, atoms also pass straight between those and the solids, which can speed etching as well as growth, though a step's values are a lone adatom's. Other atoms first have to leave theirs.", "simulation": "Our own mean-field rate equations, with 15 sites a nm² and nothing fitted to measurements, ran from the clean face for up to 100 cycles. Residues can go on building up for thousands, so even a growth that isn't marked as still changing may later fall, or stop. By-products never return, one with a metal, Si or B but no C or H leaves no faster than its vapour pressure in that functional allows (where it isn't also a reactant, and the calculated solids and 100 Pa of O2 can make it up; RPBE's is often many powers of ten above the others', and can give false etching), and the face keeps its structure. In a cycle, residues stay on top and block the face, and a solid that their chemical potentials favour is only noted. The precursor was also run by itself, on the steps that all its cycles on this face share, and once more with its metal's carbides, nitrides, oxides and phosphides free to grow and one atomic layer of the film within reach. Any carbon of its own can also become graphite, with no barrier, in a third such run, and in no other. In those three its own O, and its N except on a nitride, are crowded as its other fragments are. No other solid has a surface of its own, so the model can miss the growth of an oxide that ends a real window. The cycles ended sooner only where they repeated exactly, or were very slow to integrate. Any others are marked as still changing if their deposit varied by over 5% plus 0.005 atoms a nm² in the last 30, unless they swing. A swing's mean can depend on the time steps. Bare foreign adatoms that are under 1e-20 a site name no solid, unless the face also holds islands of them, or bare carbon chains.", "crowding": "A fragment's binding weakens as in DFT's layers of it, or of one with the same two or more atoms other than H, and steeply beyond the densest, which a small cell can make too sharp for a large ligand. Any other, and NH3, is raised by the layer's spreading pressure times its van der Waals footprint, and if it's volatile by at most its binding. Any attraction in DFT's layers is left out, unless single atoms gather into islands. A gas with a calculated vapour pressure counts as volatile above 1e-4 Pa, a sharp switch that can itself start or stop the growth. Only this cycle's own layers lend their curves, so another cycle on this face may crowd the same fragment differently. A molecule that may lie on top of the layer takes almost no room, so one that evaporates slowly can pile up past a layer. A metal complex's saddle is raised as its reactants are, and any other by the mean of its two sides. There are no hydrogen bonds between unlike species, so NH3 and H2O are hindered too much. In 5678 of our rev-vdW-DF2 calculations of a fragment or a saddle in a layer of another, made after this rule was chosen, the mean rise was 0.52 eV, and 0.80 eV by this rule, whose mean error was 0.50 eV (77% of the rises' mean size). 40% of those layers were of O, CO, Cl or F, and 75% on pure metals. A full layer can jam, since a step's products need their whole size in it, which can give a false lack of growth. Growth can be very sensitive to those sizes: making one residue 7% smaller cut one cycle's a hundredfold, and giving fragments that differ only in H their own sizes, in place of one, moved some onsets by over 200 K, in several functionals alike. The model also assumes that H crowds only H, that bare metal atoms crowd only each other, that a co-reactant's own O, N, halogen, Si, B, Al or Zn species crowd only each other (but for O beside a halide or oxide precursor), and that all the rest crowd each other. In DFT's layers those groups do crowd each other. The assumption stands in for a real layer's defects and for reactions on top of it, so the groups' amounts can add up to more than a real face holds. One further run has a single group. Where a layer was calculated in two cells, and its lone fragment binds more strongly in the wider one than in the narrower, that gain is left out, as is any smaller repulsion. Once off its Al, the alane's amine is crowded with the precursor's residues, on its own layer's curve, but is raised by at most its binding."}, "checks_against_measurements": ["This model missed our pass mark against published processes (70% of each outcome right, and temperatures within 50 K, better than guessing their median and 75% in order). So did an earlier version, whose cases guided its changes. It ran at its own doses, on flat faces, and is fitted to no case, but wasn't built blind to any. Growth counted, self-limited or not, at any temperature that the paper tried, unless one foreign solid stayed favoured. The figures are rev-vdW-DF2's. Its new cases are too few for a pass. Of 6 processes that grew the metal, it grew it in 3, but all of those are just old cases with one more dose. In 6 that grew an oxide or a nitride, it grew no metal, but nothing else either. For 7 precursors, its temperatures of decomposition were a mean 219 K from the published ones (42% of the absolute temperature; +162 K with its sign), or 120 K (23%; +40 K) if their carbon can become graphite, against 85 K for guessing their median. Many of the published ones are only upper bounds, and one is disputed. On the old cases, which are no test of the changes, it grew the metal in 19 of the 24 that did (RPBE in 4, and rev-vdW-DF2 in 2 if every adsorbate crowds every other), and wrongly in 3 of the 11 that didn't. It was off by 78 K (16%; +58 K) in 18 lowest reported temperatures of growth, against 47 K for guessing, and by 267 K (50%; +255 K) in 8 of decomposition, or 126 K (24%; +37 K) with graphite, against 86 K. Temperatures outside 50 to 650 °C count as those ends, and without graphite 9 of the 15 precursors didn't decompose below 650 °C. Most of the processes that grew the metal burn the ligands of Ru, Rh or Ir, and none confirms the model's growth from a chloride, or of a silicide or an aluminide.", "The model also missed our pass mark on published processes for Co, Cu, Ni, Pt, W and four nitrides, with no silicide or aluminide among them. They were listed beforehand, but the model was then changed after runs on closely related cycles, and a few weren't calculated. In rev-vdW-DF2 it grew the metal in 13 of 15 that did (7 if every adsorbate crowds every other, and 4 in RPBE), though two of those were only a Cu precursor's own decomposition. The count stayed at 13 until more of nitrogen's steps were added, which made it 14, but that came after these results had been seen, so the gain is no test. It grew the metal in just 2 of 12 more that had been set aside as poorer tests. It grew a conducting nitride in 2 of 10 that did, and only from 450 °C. Of 28 that gave an oxide, another nitride or nothing, it wrongly grew the conductor in 11 (4 with that crowding), and nothing in 14. With O₂ or O₃ as the only co-reactant, all 12 processes of Co, Cu, Ni and W really gave oxides, but it gave the metal in 7. It was off by a mean 122 K (23% of the absolute temperature; +89 K with its sign) in 11 lowest reported temperatures of growth, most of all on the nitrides, against 79 K for guessing their median. In 11 temperatures of decomposition, many only bounds and none on Cu or Ni, it was off by 264 K (51%; +264 K), or 135 K (26%; +84 K) with graphite, against 66 K. Those figures count as 650 °C the 2 that didn't grow below that, and the 7 that didn't decompose (1 with graphite).", "Against the tabulated enthalpies of 26 whole reactions of 12 precursors (halides, carbonyls and RuO₄), for each molecule of precursor, the mean absolute error was 1.57 eV (47% of the mean size) in rev-vdW-DF2, 1.59 (47%) in r²SCAN+rVV10, 1.94 (57%) in optB88-vdW and 1.76 (52%) in RPBE. Every one was too far uphill in every method, so the methods' spread doesn't show this error. VASP repeated three of them in all but RPBE, and was a further 0.05 to 0.36 eV uphill (2% to 13% of the error). In rev-vdW-DF2, 93 differences between them of over 0.3 eV (5.1 on average) were 15% off, and 95% had the right sign. So rev-vdW-DF2 missed our pass mark (0.5 eV and 15%). For 3 that burn two precursors' ligands, the mean absolute error was 5.53 eV (8.9% of the mean size) in rev-vdW-DF2, 4.46 (7.1%) in r²SCAN+rVV10, 5.67 (9.1%) in optB88-vdW and 4.88 (7.8%) in RPBE. So rev-vdW-DF2 missed our pass mark (the same).", "Against 15 barriers of small molecules on Ru, Rh, Ir and NiAl, derived from measurements (three are those of functionals that match molecular beams, one of them RPBE), the mean absolute error was 0.41 eV (46% of the mean size) in rev-vdW-DF2, 0.50 (55%) in r²SCAN+rVV10, 0.35 (39%) in optB88-vdW and 0.16 (18%) in RPBE. On average rev-vdW-DF2 put the 7 from the gas 0.56 eV (77%) too low, the 5 splittings on the surface 0.29 eV (31%) too low and the 3 recombinations 0.28 eV (22%) too high. In rev-vdW-DF2, 29 differences between them of over 0.2 eV (0.87 on average) were 58% off, and 86% had the right sign. So rev-vdW-DF2 missed our pass mark (0.2 eV and 25%, with differences under 50% off and 85% right in sign). RPBE met it. Trends between faces are barely tested. No measured case had a halogen, a precursor or a large ligand, or was on Mo or a silicide.", "Against 9 binding energies of H, O and small molecules on Ru, Rh and Ir, derived from measurements, the mean absolute error was 0.33 eV (29% of the mean size) in rev-vdW-DF2, 0.49 (43%) in r²SCAN+rVV10, 0.33 (29%) in optB88-vdW and 0.29 (25%) in RPBE. In rev-vdW-DF2, all of them were too strong. RPBE's error is mostly that of NH₃ and two alkanes, which it binds too weakly or not at all. In rev-vdW-DF2, 7 differences between them of over 0.2 eV (0.61 on average) were 25% off, and 100% had the right sign. So rev-vdW-DF2 missed our pass mark (0.2 eV and 25%, with differences under 50% off and 85% right in sign). Trends between faces are barely tested. No measured case had a halogen, a precursor or a large ligand, or was on Mo or a compound."], "this_network": {"fragments": 101, "steps": {"with a saddle": 136, "with no saddle on their lowest proposed path": 4, "with an estimated top": 6, "dropped, since a fragment of theirs falls apart by itself": 2, "left out for want of a value": 1}, "layers": 19, "left_out": ["CH3NH2* → CH3* + NH2*"]}, "how_steps_are_given": "Each functional's list is the reaction energy and the barrier (electronic, in eV), and log10 of the rate constant per second at 200, 300 and 400 °C. All are for the bare face, and count from reactants that lie apart, so crowding changes them. A rate is the constant times each reactant's coverage, and a landing's is for one site at its dose's pressure. The bonds and the prefactor are rev-vdW-DF2's, and the prefactor goes with the electronic barrier at 300 °C. The lists of fastest steps rank only scissions, chosen transfers and desorption, and not additions or most other reverse steps, which may be faster.", "cycle": {"simulation": "rev-vdW-DF2's at 200 °C", "outcome": "the cycles deposit an excess of the co-reactant's metal, off the film's composition, with solid CoAl favoured; the co-reactant by itself, from the clean face, goes on depositing its own metal", "its last cycle's balance for each Co atom, to two figures, without traces but with side reactions, which an endless supply of gas can make huge": "Co(acac)2(g) + 640000 AlH3(N(CH3)3)(g) → 640000 Al(s) + Co(s) + 640000 N(CH3)3(g) + 2.9 C2H4(g) + 4 CO(g) + 960000 H2(g)", "route": "One closed route along that cycle's net flows, for one unit of Co. Others run beside it, so its net reaction needn't be the balance. On balance this route takes up no AlH3(N(CH3)3).", "net": {"reaction": "Co(acac)2(g) → Co(s) + 3 C2H4(g) + 4 CO(g) + H2(g)", "electronic energy, and free energy at 200, 300 and 400 °C with each gas at 1 bar, in eV": {"rev-vdW-DF2": [6.69, 0.77, -0.32, -1.39], "r²SCAN+rVV10": [7.76, 1.84, 0.75, -0.32], "optB88-vdW": [6.52, 0.59, -0.49, -1.56], "RPBE": [5.1, -0.83, -1.91, -2.98]}, "agreement": "The functionals disagree on the sign at 300 °C, where they differ by up to 2.66 eV, or 307% of its mean size.", "by_other_methods": {"about": "Enthalpy at 298 K, partly from measurement. The gases and the solid's free atoms are in each method, in Gaussians, with rev-vdW-DF2's vibrations. The atoms condense by their elements' measured enthalpies of sublimation (CRC Handbook, 2000), and a compound forms from its elements in rev-vdW-DF2. It has no spin–orbit coupling, whose lowering of a heavy atom would put deposition further downhill. No rate or simulation uses it. Against the tabulated enthalpies of 12 reductions of gaseous halides and oxides by H₂, the mean absolute error was 0.46 eV (20% of the mean size) in ωB97M-V, 0.55 (23%) in ωB97M(2) and 0.35 (15%) in CCSD(T). So ωB97M-V missed our pass mark (0.5 eV and 15%). On the 26 reactions by which the slabs' methods were checked, the mean absolute error was 0.72 eV (21% of the mean size) in ωB97M-V, 0.85 (25%) in ωB97M(2) and 0.32 (9.4%) in CCSD(T). On the 3 that burn ligands, the mean absolute error was 1.68 eV (2.7% of the mean size) in ωB97M-V, 1.68 (2.7%) in ωB97M(2) and 0.32 (2.1%) in CCSD(T) (on the 1 that gave a value). No scored case had Rh or Ir. The double hybrid ωB97M(2) can break down on Ni and Co complexes: it gives 4.0 eV for Ni(CO)4 → Ni + 4 CO, over twice CCSD(T)'s 1.9. No scored case had Co.", "enthalpy_at_25_°C_eV": {"ωB97M-V": 5.04, "ωB97M(2)": 5.11}}}, "doses": [{"dose": "Co(acac)2", "sum": "12 Al(s) + Co(acac)2(g) → Co(s) + 12 AlH* + 4 CO(g) + H2(g) + 6 C*", "steps": [{"step": "Co(acac)2(g) → Co(acac)2*", "rev-vdW-DF2": [-2.58, 0.0, 3.7, 3.7, 3.6], "r²SCAN+rVV10": [-2.63, 0.0, 3.7, 3.7, 3.6], "optB88-vdW": [-2.51, 0.0, 3.7, 3.7, 3.6], "RPBE": [1.26, 1.26, -17.5, -15.1, -13.5]}, {"step": "Co(acac)2* → Co(CH3C(O)CHC(CH2)O)(acac)* + H*", "rev-vdW-DF2": [-0.37, 0.32, 10.5, 10.9, 11.2], "r²SCAN+rVV10": [-0.37, 0.38, 9.9, 10.4, 10.7], "optB88-vdW": [-0.29, 0.43, 9.4, 10.0, 10.4], "RPBE": [-0.11, 0.6, 7.6, 8.5, 9.1], "bonds_at_the_saddle": "C–H 1.46 Å", "log10_prefactor": 13.7}, {"step": "Co(CH3C(O)CHC(CH2)O)(acac)* → Co(acac)* + CH3C(O)CHC(CH2)O*", "note": "Its lowest proposed path only rose, with no saddle, so the barrier is a lower bound for that path.", "rev-vdW-DF2": [0.42, 0.75, 6.0, 7.2, 8.1], "r²SCAN+rVV10": [0.27, 0.29, 10.9, 11.3, 11.6], "optB88-vdW": [0.57, 0.84, 5.0, 6.5, 7.5], "RPBE": [0.26, 0.73, 6.1, 7.4, 8.2], "log10_prefactor": 13.8}, {"step": "Co(acac)* → Co(CH3C(O)CHC(CH2)O)* + H*", "rev-vdW-DF2": [-0.4, 0.44, 9.1, 9.8, 10.3], "r²SCAN+rVV10": [-0.47, 0.38, 9.8, 10.4, 10.8], "optB88-vdW": [-0.26, 0.45, 9.0, 9.7, 10.2], "RPBE": [-0.11, 0.32, 10.4, 10.9, 11.2], "bonds_at_the_saddle": "C–H 1.44 Å", "log10_prefactor": 13.7}, {"step": "Co(CH3C(O)CHC(CH2)O)* → Co* + CH3C(O)CHC(CH2)O*", "rev-vdW-DF2": [0.38, 0.68, 4.9, 6.2, 7.1], "r²SCAN+rVV10": [0.38, 0.38, 8.3, 9.0, 9.5], "optB88-vdW": [0.34, 0.62, 5.5, 6.7, 7.5], "RPBE": [0.35, 0.68, 4.8, 6.1, 7.0], "bonds_at_the_saddle": "Co–O 2.65 Å", "log10_prefactor": 12.1}, {"step": "CH3C(O)CHC(CH2)O* → CH2C(O)CHC(CH2)O* + H*", "times": "2", "rev-vdW-DF2": [-0.13, 0.78, 6.0, 7.2, 8.1], "r²SCAN+rVV10": [-0.29, 0.96, 4.1, 5.7, 6.8], "optB88-vdW": [-0.01, 0.84, 5.4, 6.7, 7.7], "RPBE": [0.14, 0.9, 4.7, 6.2, 7.2], "bonds_at_the_saddle": "C–H 1.51 Å", "log10_prefactor": 14.1}, {"step": "CH2C(O)CHC(CH2)O* → CH2C(O)CHC(CH)O* + H*", "times": "2", "rev-vdW-DF2": [0.21, 0.79, 6.2, 7.5, 8.4], "r²SCAN+rVV10": [0.13, 0.98, 4.2, 5.8, 7.0], "optB88-vdW": [0.27, 0.86, 5.5, 6.9, 7.8], "RPBE": [0.32, 0.91, 4.9, 6.4, 7.5], "bonds_at_the_saddle": "C–H 1.76 Å", "log10_prefactor": 14.5}, {"step": "CH2C(O)CHC(CH)O* → CH2C(O)CHC(C)O* + H*", "times": "2", "rev-vdW-DF2": [0.07, 0.61, 7.7, 8.7, 9.4], "r²SCAN+rVV10": [0.25, 0.79, 5.8, 7.1, 8.0], "optB88-vdW": [0.12, 0.66, 7.1, 8.2, 9.0], "RPBE": [0.15, 0.7, 6.7, 7.8, 8.7], "bonds_at_the_saddle": "C–H 1.65 Å", "log10_prefactor": 14.0}, {"step": "CH2C(O)CHC(C)O* → CC(O)CHCO* + CH2*", "times": "2", "rev-vdW-DF2": [0.73, 0.98, 3.9, 5.6, 6.8], "r²SCAN+rVV10": [1.36, 1.36, -0.2, 2.2, 3.9], "optB88-vdW": [0.77, 1.02, 3.5, 5.2, 6.5], "RPBE": [0.57, 1.0, 3.7, 5.4, 6.6], "bonds_at_the_saddle": "C–C 2.04 Å", "log10_prefactor": 14.2}, {"step": "CC(O)CHCO* → OCCHCO* + C*", "times": "2", "rev-vdW-DF2": [-0.1, 0.62, 6.8, 7.9, 8.6], "r²SCAN+rVV10": [0.21, 0.81, 4.8, 6.2, 7.2], "optB88-vdW": [-0.12, 0.62, 6.8, 7.9, 8.6], "RPBE": [0.04, 0.74, 5.5, 6.8, 7.7], "bonds_at_the_saddle": "C–C 1.92 Å", "log10_prefactor": 13.3}, {"step": "OCCHCO* → CHCO* + CO*", "times": "2", "rev-vdW-DF2": [-0.78, 0.45, 9.2, 10.0, 10.6], "r²SCAN+rVV10": [-0.72, 0.51, 8.6, 9.5, 10.1], "optB88-vdW": [-0.73, 0.47, 8.9, 9.8, 10.4], "RPBE": [-0.91, 0.27, 11.1, 11.5, 11.9], "bonds_at_the_saddle": "C–C 1.73 Å", "log10_prefactor": 13.9}, {"step": "CHCO* → CO* + CH*", "times": "2", "rev-vdW-DF2": [-0.47, 0.44, 8.9, 9.7, 10.2], "r²SCAN+rVV10": [-0.01, 0.66, 6.5, 7.7, 8.5], "optB88-vdW": [-0.53, 0.42, 9.1, 9.8, 10.3], "RPBE": [-0.51, 0.37, 9.6, 10.3, 10.7], "bonds_at_the_saddle": "C–C 1.76 Å", "log10_prefactor": 13.5}, {"step": "CO* → CO(g)", "times": "4", "rev-vdW-DF2": [1.79, 1.79, -2.8, 0.4, 2.6], "r²SCAN+rVV10": [1.69, 1.69, -1.8, 1.2, 3.3], "optB88-vdW": [1.71, 1.71, -2.0, 1.0, 3.2], "RPBE": [1.22, 1.22, 3.2, 5.3, 6.8], "log10_prefactor": 16.1}, {"step": "CH2* → CH* + H*", "times": "2", "rev-vdW-DF2": [-0.38, 0.19, 11.6, 11.9, 12.1], "r²SCAN+rVV10": [-0.24, 0.37, 9.7, 10.3, 10.7], "optB88-vdW": [-0.37, 0.22, 11.3, 11.6, 11.8], "RPBE": [-0.31, 0.25, 11.0, 11.4, 11.6], "bonds_at_the_saddle": "C–H 1.58 Å", "log10_prefactor": 13.5}, {"step": "Al(s) → Al*", "times": "12", "reaction_energy_eV": {"rev-vdW-DF2": -0.34, "r²SCAN+rVV10": 0.01, "optB88-vdW": -0.41, "RPBE": 0.01}}, {"step": "CH* → C* + H*", "times": "4", "rev-vdW-DF2": [0.28, 1.03, 3.3, 5.1, 6.3], "r²SCAN+rVV10": [0.4, 1.22, 1.3, 3.4, 4.9], "optB88-vdW": [0.33, 1.09, 2.7, 4.5, 5.9], "RPBE": [0.44, 1.2, 1.6, 3.6, 5.1], "bonds_at_the_saddle": "C–H 1.66 Å", "log10_prefactor": 14.2}, {"step": "Al* + H* → AlH*", "times": "12", "rev-vdW-DF2": [0.13, 0.78, 5.2, 6.6, 7.6], "r²SCAN+rVV10": [-0.06, 0.65, 6.6, 7.8, 8.6], "optB88-vdW": [0.06, 0.73, 5.7, 7.1, 8.0], "RPBE": [-0.09, 0.67, 6.3, 7.6, 8.4], "bonds_at_the_saddle": "Al–H 1.64 Å", "log10_prefactor": 13.5}, {"step": "2 H* → H2*, with no saddle by assumption", "note": "Many starts of H2* fell apart as they relaxed on the learned potential PET-MAD, so the simulation lets it split and rejoin with no saddle, beside any path that has one. DFT didn't test that.", "reaction_energy_eV": {"rev-vdW-DF2": 0.81, "r²SCAN+rVV10": 0.94, "optB88-vdW": 0.78, "RPBE": 0.78}}, {"step": "H2* → H2(g)", "rev-vdW-DF2": [0.29, 0.29, 11.6, 12.0, 12.3], "r²SCAN+rVV10": [0.34, 0.34, 11.0, 11.6, 11.9], "optB88-vdW": [0.22, 0.22, 12.4, 12.7, 12.9], "RPBE": [0.02, 0.02, 13.0, 13.1, 13.1], "log10_prefactor": 14.6}, {"step": "Co* → Co(s)", "reaction_energy_eV": {"rev-vdW-DF2": -1.03, "r²SCAN+rVV10": -0.95, "optB88-vdW": -0.98, "RPBE": -0.94}}]}, {"dose": "AlH3(N(CH3)3)", "sum": "12 AlH* + 6 C* → 12 Al(s) + 3 C2H4(g)", "steps": [{"step": "AlH* → Al* + H*", "times": "12", "rev-vdW-DF2": [-0.13, 0.65, 6.0, 7.2, 8.0], "r²SCAN+rVV10": [0.06, 0.7, 5.5, 6.8, 7.7], "optB88-vdW": [-0.06, 0.67, 5.9, 7.1, 7.9], "RPBE": [0.09, 0.76, 4.9, 6.3, 7.2], "bonds_at_the_saddle": "Al–H 1.64 Å", "log10_prefactor": 12.9}, {"step": "C* + H* → CH*", "times": "6", "rev-vdW-DF2": [-0.28, 0.75, 5.6, 7.0, 8.0], "r²SCAN+rVV10": [-0.4, 0.82, 4.9, 6.4, 7.5], "optB88-vdW": [-0.33, 0.76, 5.5, 7.0, 8.0], "RPBE": [-0.44, 0.75, 5.6, 7.0, 8.0], "bonds_at_the_saddle": "C–H 1.66 Å", "log10_prefactor": 13.7}, {"step": "2 CH* → C2H2*", "times": "3", "rev-vdW-DF2": [-0.46, 0.75, 5.1, 6.5, 7.5], "r²SCAN+rVV10": [-1.15, 0.46, 8.2, 9.0, 9.7], "optB88-vdW": [-0.42, 0.79, 4.6, 6.1, 7.2], "RPBE": [-0.56, 0.72, 5.3, 6.7, 7.7], "bonds_at_the_saddle": "C–C 1.89 Å", "log10_prefactor": 13.0}, {"step": "C2H2* + H* → CH2CH*", "times": "3", "rev-vdW-DF2": [0.77, 0.94, 2.6, 4.4, 5.7], "r²SCAN+rVV10": [0.94, 0.98, 2.2, 4.1, 5.4], "optB88-vdW": [0.68, 0.93, 2.7, 4.5, 5.8], "RPBE": [0.64, 0.89, 3.1, 4.8, 6.0], "bonds_at_the_saddle": "C–H 1.22 Å", "log10_prefactor": 12.7}, {"step": "CH2CH* + H* → C2H4*", "times": "3", "rev-vdW-DF2": [-0.03, 0.49, 7.9, 8.9, 9.5], "r²SCAN+rVV10": [-0.16, 0.5, 7.9, 8.8, 9.5], "optB88-vdW": [-0.08, 0.53, 7.5, 8.5, 9.2], "RPBE": [-0.15, 0.53, 7.4, 8.5, 9.2], "bonds_at_the_saddle": "C–H 1.67 Å", "log10_prefactor": 13.2}, {"step": "C2H4* → C2H4(g)", "times": "3", "rev-vdW-DF2": [1.15, 1.15, 4.5, 6.6, 8.0], "r²SCAN+rVV10": [1.33, 1.33, 2.7, 5.1, 6.7], "optB88-vdW": [1.04, 1.04, 5.7, 7.6, 8.9], "RPBE": [0.28, 0.28, 13.0, 13.1, 13.1], "log10_prefactor": 16.7}, {"step": "Al* → Al(s)", "times": "12", "reaction_energy_eV": {"rev-vdW-DF2": 0.34, "r²SCAN+rVV10": -0.01, "optB88-vdW": 0.41, "RPBE": -0.01}}]}]}, "competing_reactions": {"fastest_steps_of_each_reactant_and_ligand": {"Co(acac)2*": [{"step": "Co(acac)2* → Co(CH3C(O)CHC(CH2)O)(acac)* + H*", "values": "as above"}, {"step": "Co(acac)2* → Co(acac)* + acac*", "note": "Its top isn't a converged saddle, but is held where a learned potential's was.", "rev-vdW-DF2": [0.16, 0.1, 2.2, 3.7], "r²SCAN+rVV10": [-0.04, 0.97, 2.6, 4.3, 5.5], "optB88-vdW": [0.28, 1.38, -1.8, 0.7, 2.4], "RPBE": [0.0, 1.44, -2.4, 0.2, 2.0], "log10_prefactor": 12.8}, {"step": "Co(acac)2* + H* → Co(acac)* + Hacac*", "note": "Its top isn't a converged saddle, but is held where a learned potential's was.", "rev-vdW-DF2": [0.85, -3.3, -0.1, 2.2], "r²SCAN+rVV10": [0.94, 1.54, -2.3, 0.8, 2.9], "optB88-vdW": [0.96, 1.66, -3.6, -0.4, 1.9], "RPBE": [0.6, 1.37, -0.5, 2.2, 4.1], "log10_prefactor": 14.3}, {"step": "Co(acac)2* → Co(acac)2(g)", "rev-vdW-DF2": [2.58, 2.58, -6.7, -1.8, 1.6], "r²SCAN+rVV10": [2.63, 2.63, -7.2, -2.3, 1.2], "optB88-vdW": [2.51, 2.51, -6.0, -1.3, 2.0], "RPBE": [-1.26, 0.0, 13.0, 13.1, 13.1], "log10_prefactor": 20.8}], "AlH3(N(CH3)3)*": [{"step": "AlH3(N(CH3)3)* → AlH2(N(CH3)3)* + H*", "rev-vdW-DF2": [-0.14, 0.04, 13.0, 13.1, 13.1], "r²SCAN+rVV10": [-0.16, 0.07, 13.0, 13.1, 13.1], "optB88-vdW": [-0.11, 0.06, 13.0, 13.1, 13.1], "RPBE": [-0.14, 0.06, 13.0, 13.1, 13.1], "bonds_at_the_saddle": "Al–H 2.18 Å", "log10_prefactor": 13.4}, {"step": "AlH3(N(CH3)3)* → AlH(N(CH3)3)* + 2 H*, with no saddle by assumption", "note": "Many starts of AlH3(N(CH3)3)* fell apart as they relaxed on the learned potential PET-MAD, so the simulation lets it split and rejoin with no saddle, beside any path that has one. DFT didn't test that.", "reaction_energy_eV": {"rev-vdW-DF2": -0.26, "r²SCAN+rVV10": -0.26, "optB88-vdW": -0.2, "RPBE": -0.28}}, {"step": "AlH3(N(CH3)3)* → AlH3* + N(CH3)3*", "note": "Its lowest proposed path only rose, with no saddle, so the barrier is a lower bound for that path.", "rev-vdW-DF2": [0.85, 1.57, -2.1, 0.7, 2.6], "r²SCAN+rVV10": [0.85, 1.75, -4.0, -0.9, 1.3], "optB88-vdW": [0.84, 1.58, -2.3, 0.5, 2.5], "RPBE": [1.25, 1.25, 0.3, 2.6, 4.2], "log10_prefactor": 14.4}, {"step": "AlH3(N(CH3)3)* → AlH3(N(CH3)3)(g)", "rev-vdW-DF2": [2.9, 2.9, -13.1, -7.9, -4.2], "r²SCAN+rVV10": [3.05, 3.05, -14.7, -9.1, -5.3], "optB88-vdW": [2.74, 2.74, -11.5, -6.5, -3.0], "RPBE": [1.69, 1.69, -0.3, 2.7, 4.8], "log10_prefactor": 17.6}], "acac*": [{"step": "acac* → CH3C(O)CHC(CH2)O* + H*", "rev-vdW-DF2": [-0.12, 0.85, 5.8, 7.1, 8.1], "r²SCAN+rVV10": [-0.06, 0.93, 4.9, 6.4, 7.5], "optB88-vdW": [0.0, 0.94, 4.8, 6.3, 7.4], "RPBE": [0.15, 1.02, 3.9, 5.6, 6.8], "bonds_at_the_saddle": "C–H 1.54 Å", "log10_prefactor": 14.6}], "N(CH3)3*": [{"step": "N(CH3)3* → N(CH3)3(g)", "rev-vdW-DF2": [1.01, 1.01, 6.8, 8.5, 9.6], "r²SCAN+rVV10": [4.7, 6.8, 8.2], "optB88-vdW": [1.09, 1.09, 6.0, 7.8, 9.1], "RPBE": [-0.08, 0.0, 13.0, 13.1, 13.1], "log10_prefactor": 17.4}, {"step": "N(CH3)3* → CH3N(CH2)CH3* + H*", "rev-vdW-DF2": [-0.13, 0.84, 5.3, 6.6, 7.5], "r²SCAN+rVV10": [-0.14, 0.97, 3.9, 5.4, 6.5], "optB88-vdW": [0.03, 0.95, 4.1, 5.6, 6.7], "RPBE": [0.21, 1.06, 2.9, 4.6, 5.8], "bonds_at_the_saddle": "C–H 1.52 Å", "log10_prefactor": 13.9}]}, "the_precursor_alone": {"about": "One dose and purge of the precursor on the clean face at 400 °C, in rev-vdW-DF2's simulation.", "gases_given_off_less_taken_up_per_nm2": {"H2(g)": 16, "CO(g)": 9.0, "Co(acac)2(g)": -2.3, "CO2(g)": 0.14}, "left_on_each_nm2": {"C*": 14}, "one_of_its_routes": "Co(acac)2(g) → Co(s) + 4 CO(g) + 7 H2(g) + 6 C*", "steps": [{"step": "Co(acac)2(g) → Co(acac)2*", "values": "as above"}, {"step": "Co(acac)2* → Co(CH3C(O)CHC(CH2)O)(acac)* + H*", "values": "as above"}, {"step": "Co(CH3C(O)CHC(CH2)O)(acac)* → Co(acac)* + CH3C(O)CHC(CH2)O*", "values": "as above"}, {"step": "Co(acac)* → Co(CH3C(O)CHC(CH2)O)* + H*", "values": "as above"}, {"step": "Co(CH3C(O)CHC(CH2)O)* → Co* + CH3C(O)CHC(CH2)O*", "values": "as above"}, {"step": "CH3C(O)CHC(CH2)O* → CH2C(O)CHC(CH2)O* + H*", "times": "2", "values": "as above"}, {"step": "CH2C(O)CHC(CH2)O* → CH2C(O)CHC(CH)O* + H*", "times": "2", "values": "as above"}, {"step": "CH2C(O)CHC(CH)O* → CH2C(O)CHC(C)O* + H*", "times": "2", "values": "as above"}, {"step": "CH2C(O)CHC(C)O* → CC(O)CHCO* + CH2*", "times": "2", "values": "as above"}, {"step": "CC(O)CHCO* → OCCHCO* + C*", "times": "2", "values": "as above"}, {"step": "OCCHCO* → CHCO* + CO*", "times": "2", "values": "as above"}, {"step": "CHCO* → CO* + CH*", "times": "2", "values": "as above"}, {"step": "CO* → CO(g)", "times": "4", "values": "as above"}, {"step": "CH2* → CH* + H*", "times": "2", "values": "as above"}, {"step": "CH* → C* + H*", "times": "4", "values": "as above"}, {"step": "2 H* → H2*, with no saddle by assumption", "times": "7", "values": "as above"}, {"step": "H2* → H2(g)", "times": "7", "values": "as above"}, {"step": "Co* → Co(s)", "values": "as above"}]}, "by_thermodynamics": {"about": "Each reactant's most favourable overall reaction by itself or with the film, whatever its rate, among the calculated solids and this network's gases, by rev-vdW-DF2's free energy at 300 °C.", "Co(acac)2": {"reaction": "Co(acac)2(g) → Co(s) + 9/2 C(s) + 2 CO2(g) + 7/2 CH4(g)", "electronic energy, and free energy at 200, 300 and 400 °C with each gas at 1 bar, in eV": {"rev-vdW-DF2": [-2.98, -6.06, -6.64, -7.2], "r²SCAN+rVV10": [-2.51, -5.58, -6.16, -6.72], "optB88-vdW": [-2.88, -5.96, -6.53, -7.1], "RPBE": [-3.25, -6.33, -6.91, -7.47]}, "agreement": "The functionals agree on the sign at 300 °C, where they differ by up to 0.75 eV, or 11% of its mean size."}, "AlH3(N(CH3)3)": {"reaction": "AlH3(N(CH3)3)(g) → AlN(s) + 3 CH4(g)", "electronic energy, and free energy at 200, 300 and 400 °C with each gas at 1 bar, in eV": {"rev-vdW-DF2": [-4.87, -5.97, -6.21, -6.44], "r²SCAN+rVV10": [-5.29, -6.39, -6.63, -6.86], "optB88-vdW": [-4.94, -6.04, -6.27, -6.5], "RPBE": [-4.98, -6.09, -6.32, -6.55]}, "agreement": "The functionals agree on the sign at 300 °C, where they differ by up to 0.42 eV, or 7% of its mean size."}}, "decomposition_in_the_gas": {"method": "Single points in Gaussian bases in our DFT code, on PBE0-D3(BJ) structures, for the single steps that a search with the learned potential OrbMol-v2 found likeliest. Saddles have transition-state theory's rates, and bonds that break without one a ceiling, from rejoining at every collision. The rates are for 10 Pa of the vapour in 100 Pa of N2, and are forward ones alone, so less is lost where the products rejoin. Surfaces, chains and routes of several steps aren't counted, and can be far faster. Against 5 measured rates of silanes' and aluminium alkyls' eliminations at high pressure, the rates were off by a mean factor of 18.1 in ωB97M-V, 19.8 in PBE0-D3(BJ) and 86.0 in r²SCAN-D4. As free-energy barriers, in ωB97M-V, 8 differences between them of over 0.2 eV (0.68 on average) were 29% off, and 100% had the right sign. So ωB97M-V missed our pass mark (tenfold, with differences under 50% off and 85% right in sign). No transition metal's rate was checked, nor the slowing at low pressure. These rates aren't in the simulation.", "Co(acac)2": {"fastest_at_400_°C": "Co(acac)2 → Co(acac)(CH3) + CH3C(O)CHCO", "log10 of a ceiling on the calculated channels' forward rate per second at 200, 300 and 400 °C": {"ωB97M-V": [-13.3, -8.4, -4.9], "PBE0-D3(BJ)": [-13.6, -8.6, -5.1], "r²SCAN-D4": [-11.6, -6.2, -3.0], "ωB97M(2)": [-12.9, -8.0, -4.6]}}, "AlH3(N(CH3)3)": {"fastest_at_400_°C": "AlH3(N(CH3)3) → AlH3 + N(CH3)3", "log10 of a ceiling on the calculated channels' forward rate per second at 200, 300 and 400 °C": {"ωB97M-V": [2.3, 4.2, 5.3], "PBE0-D3(BJ)": [2.3, 4.2, 5.3], "r²SCAN-D4": [2.0, 4.1, 5.2], "ωB97M(2)": [2.2, 4.2, 5.3], "CCSD(T)": [2.1, 4.1, 5.3]}}}}, "simulated_growth": {"about": "Simulated every 25 °C. Growth is the metal's atoms a nm² in the last cycle, and counts from 0.15. It's unlimited, as in chemical vapour deposition, if it's over 30 or if a dose of the precursor by itself still deposits over a quarter as much after 200 to 1,900 s of it, on the shared steps, which lack any traps or routes that this cycle's add. That deposit may then still be changing, by tenfold or more. What one reactant deposits otherwise is named at about that share, and etching is a net loss of the metal. Such rates assume an endless supply of gas. Self-limited growth needn't be saturated, since the cycle may clear the residues that stop a reactant by itself. A window is where growth is self-limited, the metal's share of the deposit is within 9 at.% of the film's, the precursor doesn't go on depositing with its residues, and no foreign solid is named. One is named only if it's favoured at the end of every dose (in unlimited growth, of the precursor's), among the elements and the incomplete set of compounds, nearly all binary, that were calculated. The face also has to hold over one atom a nm² of each of its foreign elements, even if only in whole ligands, so a solid may be favoured within a window too. Of several, the one that gains most for each of its atoms is named, though another may be more stable. All four functionals put every checked deposition from a halide, a carbonyl or RuO4 too far uphill, by about half of its enthalpy's mean size, so a lack of growth, or etching, may be false even where they agree.", "doubt": "With no Hubbard U, rev-vdW-DF2 forms CoO from its elements with a static energy of -1.58 eV, 32% less in size than r²SCAN+rVV10's -2.33, so it may miss an oxide. The precursor's carbon has no sink in the model's main runs, so any that stays shuts the face, and limits the growth by assumption. A lack of deposition by the precursor alone, or a window's upper end, is therefore no sign that it's stable. In the other limit, if its carbon can also become graphite with no barrier, which may be too easy, the precursor alone first goes on depositing at 150 °C in rev-vdW-DF2. Only bare C atoms and chains become graphite, so any other fragments can jam the face, and delay that by over 100 K. Each functional takes free Co(acac)2 at its own lowest spin, with 1 unpaired electron in rev-vdW-DF2, but 3 in r²SCAN+rVV10. On the face they all began from rev-vdW-DF2's spin, so one that favours another may bind it too weakly, by up to several tenths of an eV. Near or below the simulated amounts of C*, DFT's layers rebuild the face or react, so their saturation is unsure, and a real face may go on reacting.", "rev-vdW-DF2": {"outcomes": {"50 to 75 °C": "the cycles deposit an excess of the co-reactant's metal, with solid Al2O3 favoured; the co-reactant by itself, from the clean face, goes on depositing its own metal", "100 to 175 °C": "the cycles deposit an excess of the co-reactant's metal, with solid AlN favoured; the co-reactant by itself, from the clean face, goes on depositing its own metal", "200 to 450 °C": "the cycles deposit an excess of the co-reactant's metal, off the film's composition, with solid CoAl favoured; the co-reactant by itself, from the clean face, goes on depositing its own metal", "475 to 650 °C": "the cycles deposit an excess of the co-reactant's metal, off the film's composition, with solid C favoured; the co-reactant by itself, from the clean face, goes on depositing its own metal"}, "°C": [100, 150, 200, 250, 300, 350, 400], "Co in a cycle": [0, 0.0099, 0.64, 1.2, 1.2, 1.1, 1.0], "Al in a cycle": [1200, 32000, 410000, 3300000, 12000000, 11000000, 11000000], "Co from the precursor alone, with no sink for its carbon": [0, 0, 0, 0, 0, 0, 0], "Co from the precursor alone, if its residues can form solids, and its carbon graphite, with no barrier": [0, 0.22, 7.0, 100, 940, 5800, 26000], "atoms from AlH3(N(CH3)3) alone, in one dose after a long exposure of the clean face": [1200, 32000, 410000, 3300000, 12000000, 11000000, 11000000], "C left in broken ligands by its first dose": [12, 12, 14, 14, 14, 14, 14]}, "r²SCAN+rVV10": {"outcomes": {"50 to 100 °C": "the cycles deposit an excess of the co-reactant's metal, with solid Al2O3 favoured; the co-reactant by itself, from the clean face, goes on depositing its own metal", "125 to 175 °C": "the cycles deposit an excess of the co-reactant's metal, with solid C favoured; the co-reactant by itself, from the clean face, goes on depositing its own metal", "200 °C": "the cycles deposit an excess of the co-reactant's metal, with solid CoAl favoured; the co-reactant by itself, from the clean face, goes on depositing its own metal", "225 to 375 °C": "the cycles deposit an excess of the co-reactant's metal, off the film's composition, with solid CoAl favoured; the co-reactant by itself, from the clean face, goes on depositing its own metal", "400 to 650 °C": "the cycles deposit an excess of the co-reactant's metal, off the film's composition, with solid C favoured; the co-reactant by itself, from the clean face, goes on depositing its own metal"}, "°C": [100, 150, 200, 250, 300, 350, 400], "Co in a cycle": [0, 0, 0.1, 0.2, 0.77, 0.67, 0.48], "Al in a cycle": [1800, 29000, 270000, 1600000, 8300000, 11000000, 11000000], "Co from the precursor alone, with no sink for its carbon": [0, 0, 0, 0, 0, 0, 0], "Co from the precursor alone, if its residues can form solids, and its carbon graphite, with no barrier": [0, 0.0071, 0.5, 5.6, 33, 21, 8.0], "atoms from AlH3(N(CH3)3) alone, in one dose after a long exposure of the clean face": [1800, 30000, 270000, 1600000, 12000000, 11000000, 11000000], "C left in broken ligands by its first dose": [12, 12, 13, 12, 12, 11, 9.0]}, "optB88-vdW": {"outcomes": {"50 to 100 °C": "the cycles deposit an excess of the co-reactant's metal, with solid Al2O3 favoured; the co-reactant by itself, from the clean face, goes on depositing its own metal", "125 to 175 °C": "the cycles deposit an excess of the co-reactant's metal, with solid AlN favoured; the co-reactant by itself, from the clean face, goes on depositing its own metal", "200 to 375 °C": "the cycles deposit an excess of the co-reactant's metal, off the film's composition, with solid CoAl favoured; the co-reactant by itself, from the clean face, goes on depositing its own metal", "400 to 650 °C": "the cycles deposit an excess of the co-reactant's metal, off the film's composition, with solid C favoured; the co-reactant by itself, from the clean face, goes on depositing its own metal"}, "°C": [100, 150, 200, 250, 300, 350, 400], "Co in a cycle": [0, 0.013, 0.63, 1.5, 1.2, 1.1, 1.0], "Al in a cycle": [6600, 140000, 1600000, 11000000, 12000000, 11000000, 11000000], "Co from the precursor alone, with no sink for its carbon": [0, 0, 0, 0, 0, 0, 0], "Co from the precursor alone, if its residues can form solids, and its carbon graphite, with no barrier": [0.017, 0.68, 18, 220, 1300, 1200, 58], "atoms from AlH3(N(CH3)3) alone, in one dose after a long exposure of the clean face": [6600, 140000, 1600000, 11000000, 12000000, 11000000, 11000000], "C left in broken ligands by its first dose": [11, 11, 14, 14, 13, 13, 14]}, "RPBE": {"outcomes": {"50 to 650 °C": "the cycles deposit an excess of the co-reactant's metal, with solid CoAl favoured; the co-reactant by itself, from the clean face, goes on depositing its own metal"}, "°C": [100, 150, 200, 250, 300, 350, 400], "Co in a cycle": [0, 0, 0, 0, 0, 0, 0], "Al in a cycle": [140, 4600, 75000, 720000, 4800000, 11000000, 11000000], "Co from the precursor alone, with no sink for its carbon": [0, 0, 0, 0, 0, 0, 0], "Co from the precursor alone, if its residues can form solids, and its carbon graphite, with no barrier": [0, 0, 0, 0, 0, 0, 0], "atoms from AlH3(N(CH3)3) alone, in one dose after a long exposure of the clean face": [140, 4600, 75000, 720000, 4800000, 11000000, 11000000], "C left in broken ligands by its first dose": [0, 0, 0, 0, 0, 0, 0]}, "rev-vdW-DF2, if every adsorbate crowds every other": {"50 to 75 °C": "no growth of Co, with solid Al2O3 favoured", "100 to 225 °C": "no growth of Co, with solid C favoured", "250 to 650 °C": "no growth of Co, with solid CoAl favoured"}}, "one_simulated_cycle": {"about": "Cycle 7 of rev-vdW-DF2's simulation at 200 °C, on each nm². Only the largest amounts are given.", "doses": [{"dose": "Co(acac)2", "gases_given_off_less_taken_up": {"H2(g)": 4.6, "CO(g)": 2.6, "Co(acac)2(g)": -0.64}, "left_after_its_purge": {"Al*": 15, "C*": 12, "AlH*": 3.7, "CHCC*": 0.58, "CHC*": 0.15, "Al(N(CH3)3)*": 0.058}}, {"dose": "AlH3(N(CH3)3)", "gases_given_off_less_taken_up": {"H2(g)": 620000, "AlH3(N(CH3)3)(g)": -410000, "N(CH3)3(g)": 410000, "C2H4(g)": 1.9, "CH3CHCH2(g)": 0.027}, "left_after_its_purge": {"Al*": 15, "C*": 8.1, "AlH*": 3.5, "CHC*": 0.92, "C2*": 0.073, "Al(N(CH3)3)*": 0.058}}]}, "simulated_window_up_to_400_°C": {"rev-vdW-DF2": "none", "r²SCAN+rVV10": "none", "optB88-vdW": "none", "RPBE": "none", "agreement": "No functional has one.", "rev-vdW-DF2, if every adsorbate crowds every other": "none", "rev-vdW-DF2, if the steps whose tops weren't found have no barrier": "none"}}